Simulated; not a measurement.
{"title": "F₂ breaking the last Si–N back bond of (*N)SiF₃, on β-Si₃N₄(0001) with 6.0 NH₂ and 6.0 NH per nm² (after 2 HF)", "sort": "cleavage of the last back bond", "process": "chemical etching, by neutral molecules or atoms in a vacuum, with no ions, light or solvent", "equation": "(*N)SiF₃ + F₂(g) → *NF + SiF₄(g)", "notation": "A star marks an atom that is bound to the rest of the solid, a dot a dangling bond, and (g) one molecule or atom in the gas.", "surface": "β-Si₃N₄(0001) with 6.0 NH₂ and 6.0 NH per nm². On the reacting Si atom, F took the place of NH₂. The surface had already been through (*N)₂(*NH)SiF + HF(g) → (*N)₂SiF₂···*NH₂. Then came (*N)₂SiF₂ + HF(g) → (*N)SiF₃ + *NH. Each earlier step gave the lowest such product that a search found, whatever its barrier.", "molecules": ["F₂, fluorine"], "series": [{"series": "A molecule breaks one of a surface atom's bonds (the proton's relay: none; the surface: β-Si₃N₄(0001) with 6.0 NH₂ and 6.0 NH per nm²; the site: 1; the bond: to *N (a back bond); the atom's end groups: F₃; the atom's bonds to the solid: 1; the earlier steps: 2 × HF)", "what_changes": "the etchant", "here": "F₂"}, {"series": "A molecule breaks one of a surface atom's bonds (the etchant: F₂; the proton's relay: none; the atom's end groups: F₃; the atom's bonds to the solid: 1; the earlier steps: 2 × HF; the kind of bond: one to the solid)", "what_changes": "the surface and its site", "here": "β-Si₃N₄(0001) with 6.0 NH₂ and 6.0 NH per nm²; site 1; (*N)SiF₃; bond to *N (a back bond)"}, {"series": "A molecule breaks one of a surface atom's bonds (the etchant: F₂; the proton's relay: none; the surface: β-Si₃N₄(0001) with 6.0 NH₂ and 6.0 NH per nm²; the site: 1; the atom's end groups at first: F; the kind of bond: one to the solid; the earlier steps' gas: HF)", "what_changes": "the number of earlier steps on that atom", "here": "2, (*N)SiF₃, bond to *N (a back bond)"}, {"series": "A molecule breaks one of a surface atom's bonds (the etchant: X₂; the proton's relay: none; the surface: β-Si₃N₄(0001) with 6.0 NH₂ and 6.0 NH per nm²; the site: 1; the bond: to *N (a back bond); the atom's end groups: X₃; the atom's bonds to the solid: 1; the earlier steps: 2 × HX)", "what_changes": "the halogen X", "here": "F"}], "method": {"slab": "The slab was cut from the bulk crystal, with five atomic planes. Its lowest layers are held at the bulk's places, and their cut bonds are capped with H. Its top was annealed with the learned potential PET-MAD-S 1.6, and r²SCAN+rVV10 then chose among several forms. For this record DFT relaxed all but the 60 held atoms of the slab's 161 (Si₄₅N₆₈H₄₅F₃), in a periodic cell of 13.16 by 13.16 Å at 120° (1.50 nm²) that is 22.5 Å high. The cell's sides and the held atoms' places were set beforehand, with our DFT code, another plane-wave PAW code.", "dft": "Plane-wave PAW DFT in VASP 6.6.1, with a cutoff of 500 eV, the Γ point alone, Gaussian smearing of 0.01 eV and a dipole correction. Each gas is one molecule in a box, at the same cutoff. The PAW datasets are VASP's F_GW_new, H_GW, N_GW_new and Si, whose projectors are applied in real space on slabs. Structures were converged on r²SCAN+rVV10's own forces, to 0.03 eV/Å unless a doubt says otherwise, by our optimiser, in which a learned potential only chooses the next point. Each energy is then a single point from a fresh start, with its total moment held at a whole number. Where a closed shell on a slab had orbitals that polarise easily, or a narrow gap, a start with opposed moments was tried too, and a triplet if that won, if the gap was narrow or, in r²SCAN+rVV10, if one atom had filled and empty levels close together. A molecule with a small gap was tried at other total moments. Other methods began from r²SCAN+rVV10's moments, and on a slab kept an open shell's total. The lowest state is given, and that search can miss a lower one. The values in HSE06-D3(BJ), rev-vdW-DF2 and RPBE are such single points on r²SCAN+rVV10's structures, and not those methods' own minima or saddles. RPBE has no dispersion term, so can put a state that dispersion binds, as it does a large adsorbed molecule, far too high. Short launches in RPBE start each run, seed its spins, and print the charges of r²SCAN+rVV10's orbitals, which they then hold still. Their energies and forces, of which VASP can warn, aren't used. HSE06's exact exchange is on VASP's coarser grid (PRECFOCK = Fast), which by an estimate puts about 1% of such cases off by 0.02 to 0.05 eV, or over 10% of a small value.", "search": "Paths were searched with the potential PET-MAD (PET-MAD-S 1.6, learned from r²SCAN without spin), with D3(BJ) added. From 1 choice of reacting atoms it relaxed 128 poses with the bonds half made, tried to climb from 21 of them to saddles, and drove the bonds from 42 other starts, and found 0 paths. A path, or another reaction altogether, may exist. Beside those counts, a second search from 35 new starts, with another learned potential, offered DFT no further path. Paths that begin after some other reaction were refused. That was so for 7 of the first search's tries, so another reaction may come first. The lowest product was also sought by a second search, from new starts. A further try sought open lines along which to lead the etchant to the bond, but none looked promising in PET-MAD, so DFT followed none.", "zero_point_terms": "They are harmonic, from the vibrations of 9 atoms at and around the reacting bonds, with all the others held. DFT's are from central differences of 0.03 Å, which soften the turning of an X–H, so that a free H₂'s or HF's reads up to about 200i cm⁻¹. "}, "known_errors": ["Where 17 saddles from the same search were set against experiments, mostly for small molecules on silicon and metals, r²SCAN+rVV10's energy from the gas was off by 0.38 eV on average (70% of their mean size), and too low in 16. Against seven measured activation energies of eliminations from silanes, halodisilanes and germanes in the gas, r²SCAN+rVV10 with zero-point terms was off by 0.18 eV on average (8%), and missed our mark on the changes between like reactions (0.28 eV off, or about 100% of their mean size). On those molecules ωB97M-V (7%) and CCSD(T) (5%) met our marks. The highest step of one atom's removal didn't predict the measured activation energies of eight whole etches of Si and SiO₂, and missed our mark. Three of those, all by halogens or their atoms, had a stage for which no path to a stable product was found, and the other five were off by 0.8 eV on average (about 80%). These checks, and any counts of repeated searches, are from calculations in our DFT code, another code. The quickest 26 of 28 steps that were searched afresh in both codes had the same sort of outcome, though in one a search found only a part of the path. Their r²SCAN+rVV10 barriers and other energies differed by a mean 0.018 eV (under 2%), and by at most 0.05 eV but for two reaction energies (0.13 and 0.28 eV), whose searches probably found different products. The other 2 weren't compared.", "In a random 44 steps with a whole barrier, a harder search from another seed moved that by a mean 0.04 eV (3%), and lowered no highest saddle by over 0.05 eV, but in two it found only a barrier 0.3 or 0.5 eV (5 or 48%) higher. Of eight with a partial or stray path, it lowered one by 1.05 eV (75% of those barriers' mean). Of 11 with no barrier, it gave a saddle in one. ", "Energies are electronic ones, extrapolated to no smearing, with no zero-point, thermal or entropy terms and no spin–orbit coupling. They hold for this slab and coverage, and the slab's size wasn't varied for this case.", "A surface that earlier steps prepared may not be in its lowest form. "], "doubts": ["In this step both of the molecule's halves form new bonds. A step in which one atom is taken and the rest escapes as a radical wasn't searched, and may be easier.", "The crystal's own narrow channels run straight through the slab, to its held back."], "reacting_bonds": {"mechanism_searched": "The reacting Si atom gains F, and the N atom from which it parts gains F.", "where_the_product's_search_began": "directly", "bonds_to_form": ["Si85–F162", "N94–F163"], "bonds_to_break": ["F162–F163", "Si85–N94"]}, "outcome": "No path for this step was found, so the barrier is unknown. The search ended thus: “The search with the potential found no path.” The product is the lowest that a separate search with the potential found, relaxed by DFT.", "values": [{"quantity": "barrier", "definition": "No path was found.", "eV": null}, {"quantity": "reaction energy", "definition": "The energy of the products apart less that of the reactants apart. It's negative where the step releases energy.", "eV": {"r²SCAN+rVV10": -3.28, "HSE06-D3(BJ)": -3.12, "rev-vdW-DF2": -3.23, "RPBE": -3.55}, "agreement": "The slab's 3 methods with dispersion agree on the sign, and span 0.16 eV, or 5% of r²SCAN+rVV10's value. RPBE, without dispersion, has the same sign as r²SCAN+rVV10.", "zero_point_term_to_add_eV": {"r²SCAN+rVV10": 0.02}}], "states": {"about": "All of these are r²SCAN+rVV10's, unless a key names another method. An atom's number is its place in the cell, and a bonded neighbour is any atom within about 1.3 times the sum of the covalent radii, which at a saddle can be a mere contact. A slab's gap and edges are those of the whole thin slab at its k-points, surface states and underside included, so they aren't the material's own. Where a molecule has no bound empty level, its LUMO is a state of its box. The dipole is the whole cell's, and is positive where its positive end is on top. Bader's charges are from VASP's smooth valence density, in basins that critic2 found, and in tests lay up to 0.23 e from those of our DFT code (about 6% of Si's, and 10% of H's). ", "in_order": [{"state": "the surface before the step", "is": "a minimum", "lengths_Å": {"Si85–N94": 1.68}, "bonded_neighbours_Å": {"Si85": "F157 1.58, F158 1.59, F160 1.60, N94 1.68", "N94": "Si85 1.68, Si91 1.77, Si88 1.78"}, "bader_charges_e": {"Si85": 3.22, "N94": -2.3}, "gap_eV": {"r²SCAN+rVV10": 3.97, "HSE06-D3(BJ)": 4.47}, "band_edges_from_the_vacuum_eV": {"r²SCAN+rVV10": {"highest_filled": -4.71, "lowest_empty": -0.74}, "HSE06-D3(BJ)": {"highest_filled": -5.33, "lowest_empty": -0.86}}, "dipole_e_Å": 0.37}, {"state": "the arriving gas", "is": "a molecule of F₂", "lengths_Å": {"F162–F163": 1.4}, "bonded_neighbours_Å": {"F162": "F163 1.40", "F163": "F162 1.40"}, "bader_charges_e": {"F162": 0.0, "F163": 0.0}, "homo_lumo_gap_eV": {"r²SCAN+rVV10": 4.66, "HSE06-D3(BJ)": 7.13}}, {"state": "the surface after the step", "is": "a minimum", "lengths_Å": {"N94–F163": 1.48}, "bonded_neighbours_Å": {"N94": "F163 1.48, Si88 1.75, Si91 1.75", "F163": "N94 1.48"}, "bader_charges_e": {"N94": -1.22, "F163": -0.42}, "gap_eV": {"r²SCAN+rVV10": 3.38, "HSE06-D3(BJ)": 4.25}, "band_edges_from_the_vacuum_eV": {"r²SCAN+rVV10": {"highest_filled": -4.36, "lowest_empty": -0.98}, "HSE06-D3(BJ)": {"highest_filled": -4.95, "lowest_empty": -0.7}}, "dipole_e_Å": 0.67}, {"state": "the leaving gas", "is": "a molecule of SiF₄", "lengths_Å": {"Si85–F162": 1.56}, "bonded_neighbours_Å": {"Si85": "F160 1.56, F158 1.56, F157 1.56, F162 1.56", "F162": "Si85 1.56"}, "bader_charges_e": {"Si85": 3.3, "F162": -0.82}, "homo_lumo_gap_eV": {"r²SCAN+rVV10": 10.5, "HSE06-D3(BJ)": 11.51}}]}, "structures": {"about": "Positions in Å of the reacting groups and the atoms that hold them, with the vacuum along +z. The minima and saddles are r²SCAN+rVV10's. The slab is periodic in its plane, so two bonded atoms may be printed a cell apart.", "the surface before the step": "Si85 2.03 3.23 15.09; Si88 3.98 4.05 13.09; Si91 1.15 5.20 13.09; N94 2.28 3.92 13.58; F157 0.71 2.45 15.45; F158 3.16 2.14 15.39; F160 2.20 4.27 16.29", "the surface after the step": "Si88 4.01 4.04 13.05; Si91 1.12 5.21 13.04; N94 2.28 3.91 13.22; F163 2.08 3.06 14.42"}, "run_times": ["search for the lowest product with the learned potential PET-MAD and D3(BJ), 4 runs (159 to 163 atoms): 529 to 945 s each on 16 vCPUs (AMD EPYC).", "relaxations with the learned potential PET-MAD and D3(BJ) (161 atoms): 590 s on 8 vCPUs (Intel Xeon).", "search for the step's paths with the learned potential PET-MAD and D3(BJ), 2 runs (163 atoms): 5,171 to 20,304 s each on 16 vCPUs (AMD EPYC, Intel Xeon).", "starts for a second search with the learned potential PET-MAD and D3(BJ), 2 runs (163 atoms): 444 to 457 s each on 8 vCPUs (AMD EPYC, Intel Xeon).", "searches for saddles and their ends with a learned potential, and not DFT, 2 runs (163 atoms): 296 to 310 s each on one shared H100.", "first guesses at the step's saddles with the learned potential PET-MAD and D3(BJ) (163 atoms): 351 s on 16 vCPUs (Intel Xeon).", "relaxations with a learned potential, and not DFT (158 atoms): 15 s on one shared H100.", "checks of the proposed structures with the learned potential PET-MAD and D3(BJ) (163 atoms): 61 s on 8 vCPUs (Intel Xeon).", "single points of a molecule or a capped cluster in HSE06-D3(BJ), ωB97M-V, r²SCAN+rVV10, in a triple-zeta basis, in PySCF, 3 runs (2 to 15 atoms): 13 to 105 s each on 8 vCPUs (AMD EPYC, Intel Xeon).", "CCSD(T) of a molecule or a capped cluster in a triple-zeta basis, with MP2 in a quadruple-zeta one, in PySCF, 2 runs (13 to 15 atoms): 167 to 1,019 s each on 16 vCPUs (AMD EPYC, Intel Xeon).", "CCSD(T) of a molecule or a capped cluster in a triple-zeta basis, with MP2 in a quadruple-zeta one, in PySCF (2 atoms): 7 s on 8 vCPUs (AMD EPYC).", "search for open lines to the bond with the learned potential PET-MAD and D3(BJ) (163 atoms): 716 s on 16 vCPUs (Intel Xeon)."]}